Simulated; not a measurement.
{"formula": "CaYbBr4", "space_group": "Cmmm", "property": "orbital make-up of the electronic states", "method": {"name": "r²SCAN+rVV10, with Löwdin's projections of the states", "program": "our DFT code", "known_error": "In our tests on 61 crystals, our DFT code and VASP agreed within 0.05 eV on a centre and 1 point on a share nine times in ten, but another choice of orbitals often changes a share by 10 to 60% of itself, and typically moves a centre by 0.1 eV, or by 0.3 for an early metal's d and 0.7 for a metal's p."}, "notes": ["Our DFT code projects the states on free atoms' orbitals, made orthogonal by Löwdin's method, and our own script averages over energy, so counts and shares are approximate.", "A shell's centre is the mean energy of the middle 80% of its filled states, over all its element's atoms, and its marks are the means around their 10% and 90% points. Its count includes its share of the bonds, so a formally empty shell has one too.", "Energies are from the valence-band top, and states are counted down to −12 eV, or −17 for Yb 5d and Br 4p. A shell may have gaps between its marks, so its centre is a mean and needn't be a level. Weight in a distant band can pull a mark far out, and the centre too.", "The shares of the highest filled and the lowest empty state are means over any states that are degenerate with them. Those within 0.3 eV can differ, since a flatter band nearby can outweigh that state.", "The rest of the states lies in shells that aren't named, such as most elements' outer s, or in no orbital, as between the atoms. Most metals' empty p shells aren't projected on, so their neighbours' counts and shares take in part of that weight.", "The empty d shell of Ca is projected on for the shares, and not for the counts.", "The d shells of Ca and Yb are wide enough to take in part of the neighbours' states, so their weight in the filled states can be too high.", "These states are calculated without spin–orbit coupling, which would split Br 4p and Yb 4f, and could mix or swap the make-up of the band edges.", "The remaining notes are on the crystal's structure and ground state.", "r²SCAN binds trivalent Yb too weakly, by about 0.6 eV for each Yb atom beyond its usual error, and divalent YbCl₂ by 0.4, in our tests against measurement.", "r²SCAN puts ytterbium's filled 4f states too high, so the real gap may be much wider than r²SCAN's.", "With spin–orbit coupling a gap in r²SCAN+rVV10 is usually too narrow, so it needn't be nearer the real one than the gap without."], "caution": "The crystal's structure or ground state is in some doubt; see the notes after the results.", "values": {"filled_shells": {"Yb 5d": {"electrons_per_atom": 1.0, "centre_eV": -5.6, "lower_mark_eV": -6.4, "upper_mark_eV": -4.7}, "Yb 4f": {"electrons_per_atom": 14.0, "centre_eV": -0.06, "lower_mark_eV": -0.1, "upper_mark_eV": 0.0}, "Br 4p": {"electrons_per_atom": 5.5, "centre_eV": -5.3, "lower_mark_eV": -6.3, "upper_mark_eV": -4.5}}, "shares_within_0.3_eV_of_the_valence_band_top_percent": {"Yb 4f": 99}, "shares_within_0.3_eV_of_the_conduction_band_bottom_percent": {"Ca 3d": 55, "Yb 5d": 20, "Br 4p": 2, "the rest": 22}, "shares_of_the_highest_filled_state_percent": {"Yb 4f": 99, "Br 4p": 1}, "shares_of_the_lowest_empty_state_percent": {"Ca 3d": 41, "Yb 5d": 26, "Br 4p": 1, "the rest": 31}}, "structure": {"cell": {"a": 9.579, "b": 9.564, "c": 4.309}, "sites": [["Ca", "2a", 0, 0, 0], ["Yb", "2c", 0.5, 0, 0.5], ["Br", "4g", 0.3009, 0, 0], ["Br", "4j", 0, 0.1995, 0.5]], "relaxed_in": "r²SCAN+rVV10", "starting_structure": "a calculated one from the Open Quantum Materials Database"}, "ground_state": {"method": "r²SCAN+rVV10", "program": "our DFT code", "energy_above_hull_meV_per_atom": 18, "magnetic_order": "none"}, "notes_on_the_results": {"notes": ["The remaining notes are on the crystal's structure and ground state.", "Another structure of this formula, one from OQMD in space group C2/m, lies 17 meV per atom below the crystal."]}, "run_times": {"this_property": ["Our DFT code, r²SCAN+rVV10 single point with density of states, 2 runs (6 atoms, 96 k-points, 832-point k-mesh for the density of states): 15 s each on 16 vCPUs (Intel Xeon).", "Of these, the runs added for the analysis of the shells (methods run: r²SCAN+rVV10) used 4.0 vCPU-minutes.", "Of these, the runs added for the analysis of the band edges (methods run: r²SCAN+rVV10) used 4.0 vCPU-minutes.", "A calculation may also rest on runs that weren't added for it."]}}